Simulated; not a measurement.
{"formula": "Na6CdO4", "space_group": "P4_2/nmc", "property": "electric field gradients and quadrupole couplings", "method": {"name": "r²SCAN", "program": "dft", "known_error": "In our tests on 74 crystals, 83 quadrupole couplings of various elements lay typically 10% from the measured ones, and within 25% four times in five, though small ones can be far off."}, "notes": ["The gradients are for atoms at rest. Vzz is the tensor's principal value of largest size. A coupling is the size of eQVzz/h, for the isotope's tabulated quadrupole moment Q (Stone, IAEA, INDC(NDS)-0833, 2021). A site's number counts its element's sites in the structure's order.", "The remaining notes are on the crystal's structure and ground state.", "The gap of an oxide of Zn, Cd, In or tetravalent Sn in r²SCAN is often half the real one."], "caution": "Some of these results are doubtful; see the notes after them.", "values": {"sites": {"Na1": {"Vzz_1e21_V_per_m2": 0.106, "asymmetry": 0.85, "Vzz_axis": "at right angles to c", "isotope": "23Na", "quadrupole_coupling_size_MHz": 0.266, "highest_NQR_line_MHz": 0.148}, "Na2": {"Vzz_1e21_V_per_m2": 1.18, "asymmetry": 0.95, "Vzz_axis": "at 87° to its shortest bond (to O)", "isotope": "23Na", "quadrupole_coupling_size_MHz": 2.96, "highest_NQR_line_MHz": 1.69}, "Cd": {"Vzz_1e21_V_per_m2": 7.01, "asymmetry": 0.0}, "O": {"Vzz_1e21_V_per_m2": 4.23, "asymmetry": 0.07, "isotope": "17O", "quadrupole_coupling_size_MHz": 2.62, "highest_NQR_line_MHz": 0.785}}}, "structure": {"origin_choice": 2, "cell": {"a": 7.598, "c": 5.471}, "sites": [["Na", "4d", 0.25, 0.25, 0.187], ["Na", "8f", 0.5345, 0.4655, 0.25], ["Cd", "2a", 0.75, 0.25, 0.75], ["O", "8g", 0.25, 0.0083, 0.449]], "relaxed_in": "r²SCAN", "starting_structure": "a calculated one from the Alexandria database"}, "ground_state": {"method": "r²SCAN", "program": "dft", "energy_above_hull_meV_per_atom": 0, "magnetic_order": "none"}, "notes_on_the_results": {"notes": ["Where the asymmetry is near 1, Vzz's sign and axis say little.", "The remaining notes are on the crystal's structure and ground state.", "Learned potentials relaxed some other structures of this formula and put them higher, and DFT didn't calculate them, so one may still be lower."]}, "run_times": {"this_property": ["r²SCAN single point with electric field gradients (22 atoms, 175 k-points): 11 s on 4 vCPUs (AMD EPYC)."]}}